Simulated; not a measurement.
{"formula": "GdRh2Si2", "space_group": "I4/mmm", "property": "core-level shift in X-ray photoemission", "of": {"line": "Rh 3d", "reference": "rhodium, in space group 225"}, "method": {"name": "r²SCAN without spin–orbit coupling, with a core electron lifted to the Fermi level on one atom in a supercell of 40 atoms, and the valence electrons relaxed (ΔSCF). Our own script subtracts the reference crystal's result", "program": "VASP 6.6.1", "known_error": "Our only tests on magnets were ten lines of Fe, Co, Ni, NiO, Co₃Sn₂S₂, CuBi₂O₄ and VN (to which r²SCAN gives moments), of which divalent Cu's lay 1.5 eV below the measured one, and the others from 0.7 below to 0.4 above, while in ionic oxides without moments most lines were about 1 eV too high."}, "notes": ["The f states of Gd are treated as ordinary bands, without spin–orbit coupling or a correction for their correlation. If they lie at the Fermi level, both the hole's screening and the energy, which is counted from there, are less sure than usual.", "A positive shift is a higher binding energy than the reference's. The initial-state part is from the level's depth in the ground state, and the screening part is positive where the hole is screened less well than in the reference. Satellites, vibrations and surfaces are left out.", "The level's depth is from the crystal's own cell, and the screening part from two runs of the supercell with the same settings, with the hole and without. There the hole's atom is a species of its own, and the others may have softer PAW files.", "The reference was calculated at its measured structure.", "The remaining notes are on the crystal's structure and ground state.", "r²SCAN can choose the wrong magnetic order in a metal."], "values": {"binding_energy_from_the_fermi_level_eV": 307.67, "binding_energy_shift_eV": 0.47, "initial_state_part_eV": 0.06, "screening_part_eV": 0.4, "counted_from": "the Fermi level", "reference_counted_from": "the Fermi level"}, "structure": {"cell": {"a": 4.049, "c": 10.022}, "sites": [["Gd", "2a", 0, 0, 0], ["Rh", "4d", 0, 0.5, 0.25], ["Si", "4e", 0, 0, 0.3765]], "relaxed_in": "r²SCAN", "starting_structure": "a calculated one from the Materials Project"}, "ground_state": {"method": "r²SCAN", "program": "our DFT code", "energy_above_hull_meV_per_atom": 0, "magnetic_order": "antiferromagnetic"}, "notes_on_the_results": {"notes": ["The spins were started in the crystal's antiferromagnetic order. The reference, rhodium, is calculated with no moments allowed, so any shift includes what the moments themselves do."]}, "run_times": {"this_property": ["VASP, r²SCAN ground state with its core levels, 2 runs: 19 s (1 atom, 25×25×25 k-mesh) and 4.9 min (10 atoms, 576 k-points, spin-polarised) on 16 vCPUs (AMD EPYC).", "VASP, r²SCAN ΔSCF core-level binding energy from a ground state and a core-hole run, 2 runs: 7.0 min (27 atoms, 4×4×4 k-mesh) and 25 min (40 atoms, 36 k-points, spin-polarised) on 16 vCPUs (AMD EPYC).", "Together these used 10 vCPU-hours.", "Its runs, timed or not, include those on its reference."]}}